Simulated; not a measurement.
{"formula": "La3Zr2TaN6", "space_group": "C2/m", "property": "orbital make-up of the electronic states", "method": {"name": "r²SCAN, with Löwdin's projections of the states", "program": "our DFT code", "known_error": "In our tests on 61 crystals, our DFT code and VASP agreed within 0.05 eV on a centre and 1 point on a share nine times in ten, but another choice of orbitals often changes a share by 10 to 60% of itself, and typically moves a centre by 0.1 eV, or by 0.3 for an early metal's d and 0.7 for a metal's p."}, "notes": ["Our DFT code projects the states on free atoms' orbitals, made orthogonal by Löwdin's method, and our own script averages over energy, so counts and shares are approximate.", "A shell's centre is the mean energy of the middle 80% of its filled states, over all its element's atoms, and its marks are the means around their 10% and 90% points. Its count includes its share of the bonds, so a formally empty shell has one too.", "What a shell has below the lowest energy that is counted, as in the 2s bands of N, O and F, is left out, so its count can be short.", "Energies are from the Fermi level, and states are counted down to −12 eV. A shell may have gaps between its marks, so its centre is a mean and needn't be a level. Weight in a distant band can pull a mark far out, and the centre too.", "Densities of states are of both spins, and are converged to about 5%, except beside narrow peaks and in dips. Those at the Fermi level are averaged over about 0.1 eV, so beside a steep edge they take in its tail.", "The rest of the states lies in shells that aren't named, such as most elements' outer s, or in no orbital, as between the atoms. Most metals' empty p shells aren't projected on, so their neighbours' counts and shares take in part of that weight.", "The d shell of La is wide enough to take in part of the neighbours' states, so its weight in the filled states and at the Fermi level can be too high.", "The f shell of La is empty in the free atom, so its count is mixed in from other states, and its weight in the filled states and at the Fermi level depends much on the projection.", "These states are calculated without spin–orbit coupling, which would split Ta 5d."], "values": {"filled_shells": {"La 5d": {"electrons_per_atom": 1.7, "centre_eV": -2.89, "lower_mark_eV": -5.4, "upper_mark_eV": -0.3}, "La 4f": {"electrons_per_atom": 0.2, "centre_eV": -2.49, "lower_mark_eV": -5.0, "upper_mark_eV": -0.2}, "Zr 4d": {"electrons_per_atom": 2.1, "centre_eV": -4.01, "lower_mark_eV": -5.6, "upper_mark_eV": -1.0}, "Ta 5d": {"electrons_per_atom": 2.8, "centre_eV": -4.59, "lower_mark_eV": -5.7, "upper_mark_eV": -1.7}, "N 2p": {"electrons_per_atom": 4.0, "centre_eV": -4.03, "lower_mark_eV": -5.6, "upper_mark_eV": -2.6}}, "states_at_the_fermi_level_per_eV_per_atom": 0.3, "mean_states_per_eV_per_atom_in_ranges_from_the_fermi_level": {"−1.5 to 0 eV": 0.2, "−0.3 to 0 eV": 0.28, "0 to 0.3 eV": 0.3, "0 to 1.5 eV": 0.39}, "shares_at_the_fermi_level_percent": {"La 5d": 48, "Zr 4d": 16, "N 2p": 12, "Ta 5d": 10, "La 4f": 9, "the rest": 4}, "states_at_the_fermi_level_per_eV_per_atom_of_its_element": {"La 5d": 0.58, "La 4f": 0.11, "Zr 4d": 0.29, "Ta 5d": 0.37, "N 2p": 0.075}}, "structure": {"cell": {"a": 5.768, "b": 9.985, "c": 6.209, "beta": 108.06}, "sites": [["La", "2a", 0, 0, 0], ["La", "4g", 0, 0.3325, 0], ["Zr", "4h", 0, 0.1667, 0.5], ["Ta", "2d", 0, 0.5, 0.5], ["N", "4i", 0.2454, 0, 0.6984], ["N", "8j", 0.2258, 0.3396, 0.6964]], "relaxed_in": "r²SCAN", "starting_structure": "a calculated one from the Alexandria database"}, "ground_state": {"method": "r²SCAN", "program": "our DFT code", "energy_above_hull_meV_per_atom": 33, "magnetic_order": "none"}, "notes_on_the_results": {"notes": ["Within 1.5 eV of the Fermi level the density of states, per eV and atom and averaged over about 0.1 eV, is highest (0.52) at the upper end of that range. Within 1.5 eV of the Fermi level it is lowest (0.092) at the lower end of that range."]}, "run_times": {"this_property": ["Our DFT code, r²SCAN single point with density of states (12 atoms, 384 k-points, 2,156-point k-mesh for the density of states): 44 s on 16 vCPUs (AMD EPYC)."]}}